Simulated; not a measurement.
{"formula": "AgIn6Sn2", "space_group": "C2/m", "property": "orbital make-up of the electronic states", "method": {"name": "r²SCAN, with Löwdin's projections of the states", "program": "our DFT code", "known_error": "In our tests on 61 crystals, our DFT code and VASP agreed within 0.05 eV on a centre and 1 point on a share nine times in ten, but another choice of orbitals often changes a share by 10 to 60% of itself, and typically moves a centre by 0.1 eV, or by 0.3 for an early metal's d and 0.7 for a metal's p."}, "notes": ["Our DFT code projects the states on free atoms' orbitals, made orthogonal by Löwdin's method, and our own script averages over energy, so counts and shares are approximate.", "A shell's centre is the mean energy of the middle 80% of its filled states, over all its element's atoms, and its marks are the means around their 10% and 90% points. Its count includes its share of the bonds, so a formally empty shell has one too.", "Energies are from the Fermi level, and states are counted down to −12 eV, or −17 for In 5s, In 5p, Sn 5s and Sn 5p. A shell may have gaps between its marks, so its centre is a mean and needn't be a level. Weight in a distant band can pull a mark far out, and the centre too.", "Densities of states are of both spins, and are converged to about 5%, except beside narrow peaks and in dips. Those at the Fermi level are averaged over about 0.1 eV, so beside a steep edge they take in its tail.", "The rest of the states lies in shells that aren't named, such as most elements' outer s, or in no orbital, as between the atoms. Most metals' empty p shells aren't projected on, so their neighbours' counts and shares take in part of that weight.", "These states are calculated without spin–orbit coupling, which would split In 5p and Sn 5p.", "The remaining notes are on the crystal's structure and ground state.", "r²SCAN puts grey tin, the reference for Sn, about 0.1 eV per atom too far below white tin, the metal (against the real difference in Mehl et al., arXiv:2010.07168). So a metal's formation energy can be about 0.1 eV too high for each Sn atom, as our fit to measured intermetallics also finds, with a wide scatter. That changes its energy above the hull only where elemental Sn is a competing phase."], "structure": {"cell": {"a": 11.099, "b": 6.741, "c": 6.582, "beta": 102.67}, "sites": [["Ag", "2a", 0, 0, 0], ["In", "4i", 0.2953, 0, 0.1911], ["In", "8j", 0.0758, 0.2748, 0.3231], ["Sn", "4i", 0.1772, 0, 0.7169]], "relaxed_in": "r²SCAN", "starting_structure": "a calculated one from the Alexandria database"}, "values": {"filled_shells": {"Ag 4d": {"electrons_per_atom": 9.7, "centre_eV": -5.36, "lower_mark_eV": -6.1, "upper_mark_eV": -4.4}, "In 5s": {"electrons_per_atom": 1.4, "centre_eV": -4.65, "lower_mark_eV": -8.3, "upper_mark_eV": -1.1}, "In 5p": {"electrons_per_atom": 1.7, "centre_eV": -3.52, "lower_mark_eV": -8.3, "upper_mark_eV": -0.6}, "Sn 5s": {"electrons_per_atom": 1.5, "centre_eV": -6.77, "lower_mark_eV": -9.5, "upper_mark_eV": -2.1}, "Sn 5p": {"electrons_per_atom": 2.4, "centre_eV": -3.07, "lower_mark_eV": -6.9, "upper_mark_eV": -0.6}}, "states_at_the_fermi_level_per_eV_per_atom": 0.43, "mean_states_per_eV_per_atom_in_ranges_from_the_fermi_level": {"−1.5 to 0 eV": 0.44, "−0.3 to 0 eV": 0.39, "0 to 0.3 eV": 0.46, "0 to 1.5 eV": 0.44}, "shares_at_the_fermi_level_percent": {"In 5p": 48, "Sn 5p": 23, "In 5s": 20, "Sn 5s": 4, "Ag 4d": 1, "the rest": 4}, "states_at_the_fermi_level_per_eV_per_atom_of_its_element": {"Ag 4d": 0.045, "In 5s": 0.13, "In 5p": 0.31, "Sn 5s": 0.073, "Sn 5p": 0.44}}, "ground_state": {"method": "r²SCAN", "program": "our DFT code", "energy_above_hull_meV_per_atom": 94, "magnetic_order": "none"}, "notes_on_the_results": {"notes": ["Within 1.5 eV of the Fermi level the density of states, per eV and atom and averaged over about 0.1 eV, is highest (0.50) at +0.50 eV. Within 1.5 eV of the Fermi level it is lowest (0.39) at −0.15 eV."]}, "run_times": {"this_property": ["Our DFT code, r²SCAN single point with density of states (9 atoms, 6×6×6 k-mesh, 1,440-point k-mesh for the density of states): 37 s on 16 vCPUs (AMD EPYC)."]}}